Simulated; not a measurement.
{"defect": "one of the stack's own Si–Si bonds", "passivant": "N", "place": "1.0 Å into the Si from interface 1, Si(001) under Si₄O₅N₂", "stack": "Si₄O₅N₂ on Si(001)", "series": ["the passivants of one bond (at Si109–Si110, one of the stack's own Si–Si bonds) in a stack of Si₄O₅N₂ on Si(001), by the passivant"], "model": "The clean cell has 236 atoms and is 11.5 × 11.5 Å in the plane. It repeats 18 Å of Si and 11 Å of amorphous Si₄O₅N₂, with no vacuum. In the plane the Si has r²SCAN's lattice constant (a = 5.444 Å). The film is one small, fully bonded network of about 2.4 g/cm³, which stands in for the glass. The channel's atoms with one, two and three bonds to O or N number 4, 4 and 1 at interface 1, and 4, 5 and 3 at interface 2. The cell is one of 48 networks that were annealed by switching bonds under a model of springs, with six H atoms on chosen sorts of site. The learned potential PET-MAD relaxed the lowest, and r²SCAN chose among eight for a low energy, a clean gap, a small field in the channel and a usual density. The cell was aged until 47 anneals and pushes with PET-MAD proposed nothing that r²SCAN put 0.01 eV lower. r²SCAN then relaxed its atoms and its period. A real interface has many local structures, and this is only one.", "method": "Plane-wave PAW DFT in our DFT code, with waves that fade out about a cutoff of 510 eV and end at 561, the one k-point (¼, ¼, ¼) and 0.01 eV of Gaussian smearing. The meta-GGA r²SCAN and the screened hybrid HSE06 each relaxed all the atoms, at a fixed lattice. The learned potential PET-MAD, which knows no charge, relaxed 44 starts of the bare defect and 44 with the passivant, and proposed their forms. Rough neutral single points, and then the relaxed states' orbitals, suggested which charges could be stable with the Fermi level between about -1.6 and 2.7 eV on HSE06's scale below. No charge past ±4 was tried, nor past ±2 in a cell that differs from the clean one only by an O atom or an added H. r²SCAN relaxed the likeliest forms, and any that were built by rule, with the charge +2, +1 or 0 when bare and +1, 0 or −1 with the passivant. In each charge that the bare defect or the passivated one held, it also relaxed any new form among the lowest two that another learned potential found from those forms and 32 or more distortions. For the bare and the passivated defect that search had two rounds, whose starts and forms are counted together, repeats included. The second had more and other distortions, and handed up to twice as many forms to r²SCAN. HSE06 relaxed the lowest of them, and further starts. Each charge's lowest state was then solved again with a free spin and a search for lower electronic states. A charge counts only if it stays at the defect, and its periodic images are removed by this study's own solution of Komsa and Pasquarello's model for layered dielectrics. The single points are only of the charges that HSE06 holds. So small a cell can't show a shallow level. A layer's band edges are calculated apart, in the same functional on a k-mesh, and lined up by the potential at its inner atoms. They are the bulk material's, and lack a thin layer's confinement, though a monolayer's are those of the lone sheet. A crystal's have r²SCAN's shift from spin–orbit coupling, which nothing else has, and a glass's lie in the tails of its bands. No energy has vibrations or temperature.", "known_errors": "Against 10 measured activation energies of H₂'s reaction with dangling bonds and of the H's loss, with zero-point terms, HSE06 was 0.35 eV off on average (16% of their size). That missed our marks, but beat predicting no change between like cases. The others' mean misses were: HISS 0.36 eV (17%), r²SCAN 0.39 eV (18%). At the Si and Ge of a channel, its barriers counted from H₂ in the gas were on average 0.33 eV too low (21%), and its energies to free an H atom 0.48 eV too high (18%). Some of the measured barriers count from H₂ dissolved in the oxide, which could move that first error by 0.1 eV (6%) either way. Those are all in Si, SiGe, SiC or SiO₂, and no other material's, passivant's or step's energy was checked. r²SCAN's anharmonic X–H stretches were on average 2.6% from 12 measured ones, some of them on free surfaces. That failed our check, as it did no better between like cases than predicting no change. Against 10 measured levels of dangling bonds at Si and SiC under SiO₂, HSE06 was 0.58 eV off on average (28% of the gap). That failed our check, as it did no better between like cases than predicting no change. On Si its +1/0 levels were on average 0.31 eV too low (28%), and its 0/−1 levels 0.13 eV too high (12%). On SiC those of a C adatom over a second-layer C, which may not be the measured centre, were 2.01 eV too high (62%). Against 46 measured levels of main-group defects in bulk crystals, placed in the middle of such stacks' channels, HSE06 gave a value for 43, and was 0.13 eV off on average (7% of the gap). That missed our marks, but beat predicting no change between like cases. Against 24 measured levels of transition metals placed likewise, HSE06 was 0.18 eV off on average (13% of the gap). That passed our check. Against 9 measured levels in insulators, which are less surely assigned, HSE06 gave a value for 7, and was 0.54 eV off on average (8% of the insulator's calculated gap), mostly too low. That missed our marks, but beat predicting no change between like cases. Against 36 measured valence offsets at insulators, HSE06 was 0.73 eV off on average (36% of their size), mostly too low. That missed our marks, but beat predicting no change between like cases. HSE06's isotropic hyperfine couplings were a median of 22% from 9 measured ones. That missed our marks, but beat predicting no change between like cases. A 4×4 k-mesh moved r²SCAN's formation energies of seven defects by up to 0.03 eV (about 1%) in a stack on Si that is 12 Å wide, and a Si vacancy's by 0.18 eV (about 5%) in one of 11 Å. The search for forms had one round unless the method says two, and it can miss a lower one, above all in a glass. After one round, a harder search put some charge over 0.1 eV lower in r²SCAN in 18 of 70 random defects, by 0.55 eV on average (19% of those formation energies) and up to 1.3. After two, a third round did so in 8 of 50 others, by 0.47 eV on average (23% of those formation energies) and up to 1.0. A state with fewer than two unpaired electrons had our DFT code's light search for lower electronic states, and its standard one lowered none of 180 such states. In 139 defects, VASP's r²SCAN levels on the same structures differed by 0.02 eV on average (0.8% of the first layer's HSE06 gap). In 73 cases drawn at random, a wider search from another seed found a passivated form over 0.1 eV lower in r²SCAN for 21, by up to 3.44 eV (74% of its binding energy). In 69 cases, VASP's r²SCAN binding energy on the same structures differed by 0.03 eV on average (0.5%).", "notes": ["Bare: At a level outside the gap of Si, one of the two charges would in time give its carrier to those bands. It stays at the defect here, since this thin cell's gap is wider or its own atoms hold it."], "conventions": "Edges, levels and orbitals count from each functional's own valence edge of Si, where that layer comes nearest to the bare defect. A built-in field makes that edge vary with depth, which moves any energy that changes the charge. A binding energy is what it takes to remove the passivant, and a reaction energy is negative where passivation gives energy off. An energy at an edge or at mid-gap has the Fermi level there in Si, and each defect in its lowest held charge. Atoms keep their numbers in the clean stack, added ones follow those, and z runs across the layers. Each near atom is at its periodic image nearest the defect, so a bond may cross the cell's edge. An IAO charge is an atom's charge in our DFT code's intrinsic atomic orbitals.", "band_edges_eV": {"HSE06": {"Si": {"valence": 0.0, "conduction": 1.13}, "amorphous Si₄O₅N₂": {"valence": -2.5, "conduction": 3.51}}, "HISS": {"Si": {"valence": 0.0, "conduction": 1.41}, "amorphous Si₄O₅N₂": {"valence": -2.82, "conduction": 4.04}}, "TASK": {"Si": {"valence": 0.0, "conduction": 1.0}, "amorphous Si₄O₅N₂": {"valence": -2.38, "conduction": 4.25}}, "r²SCAN": {"Si": {"valence": 0.0, "conduction": 0.76}, "amorphous Si₄O₅N₂": {"valence": -2.1, "conduction": 2.94}}, "G₀W₀ from HSE06, in the bulk crystal, on HSE06's scale, with no like correction to the defect's levels": {"known_error": "G₀W₀'s edges aren't shown to be better than the hybrids'. It has no vertex terms or vibrations, its gap of Si is 1.41 eV, or 26% over the 1.12 measured at room temperature, and a start from r²SCAN made seven crystals' gaps 6 to 15% narrower.", "Si": {"valence": -0.55, "conduction": 0.86}}}, "binding_energy_eV": {"against a free N atom": {"with both in charge 0": {"HSE06": 4.96, "HISS": 4.85, "r²SCAN": 5.25}, "at the valence edge": {"HSE06": 4.96, "HISS": 4.85, "r²SCAN": 5.25}, "at mid-gap": {"HSE06": 5.21, "HISS": 5.11, "r²SCAN": 5.47}, "at the conduction edge": {"HSE06": 5.78, "HISS": 5.81, "r²SCAN": 5.85}}}, "reaction_energy_at_mid-gap_eV": {"exchanging atoms with N₂ molecules": {"HSE06": -0.31, "HISS": -0.42, "r²SCAN": -0.68}, "from NH₃, giving off 3/2 H₂": {"HSE06": 0.8, "HISS": 0.81, "r²SCAN": 0.31}}, "effect on the gap of Si": {"bare, it is neutral across the gap; with the passivant, it has a deep level in the gap": ["HSE06", "HISS", "TASK", "r²SCAN"]}, "lowest_held_charges_as_the_Fermi_level_rises_through_that_gap": {"bare": {"HSE06": ["0"], "HISS": ["0"], "TASK": ["0"], "r²SCAN": ["0"]}, "passivated": {"HSE06": ["0", "−1"], "HISS": ["0", "−1"], "TASK": ["0", "−1"], "r²SCAN": ["0", "−1"]}}, "charge_transition_levels_eV": {"bare": {"+2/0": {"HSE06": -0.66, "HISS": -0.54, "TASK": -1.04, "r²SCAN": -0.81}}, "passivated": {"0/−1": {"HSE06": 0.31, "HISS": 0.44, "TASK": 0.11, "r²SCAN": 0.16}}}, "agreement_of_the_functionals": {"spread_of_the_binding_energy_at_mid-gap": "0.36 eV, or 7% of HSE06's binding energy", "all_give_the_reaction_with_the_elements_one_sign": true}, "bare_at_mid-gap_in_HSE06": [{"charge": "0", "net_spin_moment_mu_B": 0, "atoms": [{"atom": "Si109", "bonds_angstrom": {"O222": 1.649, "Si105": 2.386, "Si100": 2.439, "Si110": 2.507}, "bond_angles_degrees": [102.0, 105.7, 106.0, 107.1, 116.7, 117.7], "iao_charge": 0.55, "iao_charge_in_the_clean_stack": 0.55}, {"atom": "Si110", "bonds_angstrom": {"O224": 1.648, "Si101": 2.339, "Si102": 2.379, "Si109": 2.507}, "bond_angles_degrees": [102.0, 104.2, 105.6, 110.6, 111.3, 122.6], "iao_charge": 0.55, "iao_charge_in_the_clean_stack": 0.55}], "distances_across_the_defect_angstrom": {"Si109–Si110": 2.51}, "largest_move_of_a_host_atom_angstrom": {"within 5 Å": 0.0, "beyond": 0.01}, "included_correction_for_periodic_images_eV": 0.0}], "passivated_in_HSE06": [{"charge": "0", "net_spin_moment_mu_B": 1, "atoms": [{"atom": "N237", "bonds_angstrom": {"Si110": 1.636, "Si109": 1.643}, "bond_angles_degrees": [151.5], "iao_charge": -0.98}, {"atom": "Si109", "bonds_angstrom": {"O222": 1.632, "N237": 1.643, "Si105": 2.376, "Si100": 2.456}, "bond_angles_degrees": [105.8, 105.9, 106.2, 108.1, 109.2, 120.7], "iao_charge": 0.98, "iao_charge_in_the_clean_stack": 0.55}, {"atom": "Si110", "bonds_angstrom": {"N237": 1.636, "O224": 1.637, "Si101": 2.333, "Si102": 2.387}, "bond_angles_degrees": [101.9, 104.9, 107.0, 113.5, 114.5, 114.9], "iao_charge": 0.98, "iao_charge_in_the_clean_stack": 0.55}], "distances_across_the_defect_angstrom": {"Si109–Si110": 3.18}, "new_bonds_angstrom": {"Si109–N237": 1.64, "Si110–N237": 1.64}, "broken_bonds_angstrom": {"Si109–Si110": 3.18}, "largest_move_of_a_host_atom_angstrom": {"within 5 Å": 0.52, "beyond": 0.12}, "hirshfeld_spins": {"N237": 0.33, "Si102": 0.07, "Si100": 0.06, "Si101": 0.06}, "hyperfine_couplings_MHz": [{"atom": "Si102", "isotope": "Si-29", "isotropic": -40.0, "principal_values": [-65.8, -27.7, -26.6]}, {"atom": "Si105", "isotope": "Si-29", "isotropic": -34.1, "principal_values": [-51.2, -26.1, -24.9]}, {"atom": "N237", "isotope": "N-14", "isotropic": 12.8, "principal_values": [-6.8, -5.4, 50.6]}, {"atom": "Si110", "isotope": "Si-29", "isotropic": 43.3, "principal_values": [39.7, 44.0, 46.3]}], "localised_orbitals": [{"eV": 0.38, "spin": "down", "filling": 0.0, "share_on_the_near_atoms": 0.67, "largest_shares": {"N237": 0.28, "Si102": 0.08, "Si100": 0.06, "Si101": 0.06}}], "included_correction_for_periodic_images_eV": 0.0}, {"charge": "−1", "net_spin_moment_mu_B": 0, "atoms": [{"atom": "N237", "bonds_angstrom": {"Si109": 1.626, "Si110": 1.628}, "bond_angles_degrees": [139.9], "iao_charge": -1.15}, {"atom": "Si109", "bonds_angstrom": {"N237": 1.626, "O222": 1.644, "Si105": 2.37, "Si100": 2.455}, "bond_angles_degrees": [104.3, 107.0, 107.1, 109.7, 111.6, 116.8], "iao_charge": 1.01, "iao_charge_in_the_clean_stack": 0.55}, {"atom": "Si110", "bonds_angstrom": {"N237": 1.628, "O224": 1.654, "Si101": 2.327, "Si102": 2.364}, "bond_angles_degrees": [102.3, 105.8, 111.2, 111.9, 112.9, 112.9], "iao_charge": 1.0, "iao_charge_in_the_clean_stack": 0.55}], "distances_across_the_defect_angstrom": {"Si109–Si110": 3.06}, "new_bonds_angstrom": {"Si109–N237": 1.63, "Si110–N237": 1.63}, "broken_bonds_angstrom": {"Si109–Si110": 3.06}, "largest_move_of_a_host_atom_angstrom": {"within 5 Å": 0.55, "beyond": 0.17}, "localised_orbitals": [{"eV": 0.28, "spin": "both", "filling": 1.0, "share_on_the_near_atoms": 0.57, "largest_shares": {"N237": 0.2, "Si102": 0.07, "Si100": 0.06, "Si101": 0.06}}], "included_correction_for_periodic_images_eV": 0.09, "near_atoms_angstrom": {"N237": [0.05, 0.04, 0.47], "Si109": [0.07, -1.52, 0.02], "Si110": [-0.04, 1.52, -0.19], "O222": [0.38, -2.41, 1.37], "O224": [-0.36, 2.67, 0.96], "Si101": [-1.86, 1.73, -1.62], "Si102": [2.03, 1.87, -1.28], "Si105": [1.93, -1.92, -1.39], "Si100": [-1.94, -2.12, -1.25], "O231": [-2.26, -0.36, 2.34], "Si95": [1.98, 0.0, -2.77], "Si92": [-1.9, -0.25, -2.82], "O206": [-0.43, 1.43, 3.36], "Si169": [0.06, 2.77, 2.5], "Si176": [-1.28, 0.0, 3.58], "O191": [-0.37, -1.38, 3.73], "Si180": [0.22, -2.73, 2.93], "Si116": [-3.78, 1.39, -0.37], "H119": [-0.05, -4.08, -0.19], "N131": [-3.51, 1.91, 1.29], "O223": [1.69, 2.99, 2.49]}}], "higher_forms_with_the_passivant": {"charge 0": {"r²SCAN": [{"eV_higher": 0.78, "net_spin_moment_mu_B": 1, "new_bonds_angstrom": {"Si100–N237": 1.66, "Si109–N237": 1.65}, "broken_bonds_angstrom": {"Si100–Si109": 3.08}}, {"eV_higher": 0.96, "net_spin_moment_mu_B": 1, "new_bonds_angstrom": {"Si101–N237": 1.81, "Si109–N237": 1.78, "Si110–N237": 1.71}, "broken_bonds_angstrom": {"Si101–Si110": 2.93, "Si109–Si110": 2.93}}, {"eV_higher": 1.08, "net_spin_moment_mu_B": 1, "new_bonds_angstrom": {"Si102–N237": 1.81, "Si109–N237": 1.8, "Si110–N237": 1.72}, "broken_bonds_angstrom": {"Si102–Si110": 3.01, "Si109–Si110": 2.85}}, {"eV_higher": 1.11, "net_spin_moment_mu_B": 1, "new_bonds_angstrom": {"Si105–N237": 1.8, "Si109–N237": 1.71, "Si110–N237": 1.78}, "broken_bonds_angstrom": {"Si105–Si109": 3.04, "Si109–Si110": 2.86}}]}, "charge −1": {"r²SCAN": [{"eV_higher": 0.83, "net_spin_moment_mu_B": 0, "new_bonds_angstrom": {"Si100–N237": 1.65, "Si109–N237": 1.63}, "broken_bonds_angstrom": {"Si100–Si109": 2.98}}, {"eV_higher": 1.0, "net_spin_moment_mu_B": 0, "new_bonds_angstrom": {"Si100–N237": 1.64, "Si109–H119": 1.52, "Si109–N237": 1.63, "Si110–Si112": 2.47}, "broken_bonds_angstrom": {"Si100–Si109": 2.96, "Si109–Si110": 5.13, "Si112–H119": 2.6}}, {"eV_higher": 1.37, "net_spin_moment_mu_B": 0, "new_bonds_angstrom": {"Si102–N237": 1.64, "Si109–H119": 1.5, "Si110–Si112": 2.48, "Si110–N237": 1.64}, "broken_bonds_angstrom": {"Si102–Si110": 2.89, "Si109–Si110": 4.99, "Si112–H119": 2.62}}]}}, "charges_tried_and_not_held_with_the_passivant": {"HSE06": {"+1": "a hole lay in the stack's own filled states, wholly or in part"}}, "run_times": ["r²SCAN relaxation in our DFT code, 13 runs (236 atoms): 60 to 326 s each on 16 vCPUs (AMD EPYC, Intel Xeon).", "search of the defect's forms with the learned potential PET-MAD, 4 runs (236 to 237 atoms): 176 to 363 s each on 16 vCPUs (AMD EPYC, Intel Xeon).", "r²SCAN single point with a search for lower states in our DFT code, 3 runs (236 atoms): 93 to 426 s each on 16 vCPUs (AMD EPYC, Intel Xeon).", "r²SCAN rough single points on the proposed forms in our DFT code, 3 runs (236 to 237 atoms): 41 to 83 s each on 16 vCPUs (AMD EPYC, Intel Xeon).", "relaxations with a learned potential, and not DFT, 10 runs (236 to 237 atoms): 4 to 16 s each on one shared H100.", "HSE06 relaxation in our DFT code (236 atoms): 245 s on 16 vCPUs (AMD EPYC).", "HSE06 single point with a search for lower states in our DFT code, 3 runs (236 atoms): 27 to 29 s each on one H200.", "HSE06 relaxation in our DFT code, 3 runs (236 atoms): 20 to 39 s each on one H200.", "HISS single point with a search for lower states in our DFT code, 3 runs (236 atoms): 41 to 48 s each on one H200.", "TASK single point with a search for lower states in our DFT code, 3 runs (236 atoms): 90 to 358 s each on 16 vCPUs (AMD EPYC, Intel Xeon).", "r²SCAN relaxation in our DFT code, 17 runs (237 atoms): 10 to 23 s each on one H100.", "r²SCAN single point with a search for lower states in our DFT code, 3 runs (237 atoms): 12 to 18 s each on one H100.", "HSE06 relaxation in our DFT code, 4 runs (237 atoms): 13 to 26 s each on one H100.", "HSE06 single point with a search for lower states in our DFT code, 3 runs (237 atoms): 32 to 46 s each on one H100.", "HISS single point with a search for lower states in our DFT code, 2 runs (237 atoms): 45 to 49 s each on one H100.", "TASK single point with a search for lower states in our DFT code, 2 runs (237 atoms): 11 to 14 s each on one H100."]}